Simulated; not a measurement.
{"formula": "C6H6AgClO4", "space_group": "Cmcm", "property": "large polarons", "method": {"name": "r²SCAN+rVV10, by Fröhlich's model and Feynman's solution of it, from the band masses, the Born charges and the vibrations at Γ, with the response to a field in r²SCAN", "program": "dft", "known_error": "In our tests on six simple semiconductors and halides, the electrons' coupling lay within 20% of the value that follows from measurements in five (listed by Devreese, arXiv:cond-mat/0004497) and was half of it in CuCl (whose measured phonon we took from memory), and holes, edges of d or f bands and compounds of Pb, Bi or Po weren't tested."}, "notes": ["Masses are in electron masses, at the polar phonons' energy from each band edge, and α is the Fröhlich coupling. The model leaves out short-range forces, which can trap a carrier whatever its α.", "Here k is in the reciprocal vectors of the cell that is given.", "The remaining notes are on the crystal's structure and ground state.", "r²SCAN+rVV10 puts Cu's and Ag's filled d levels too high, so such a compound's gap is typically 0.6 to 1.1 eV too narrow, and can close."], "caution": "Some of these results are doubtful; see the notes after them.", "values": {"electron_frohlich_coupling": null, "electron_polaron_binding_meV": null, "electron_polaron_mass_m_e": null, "hole_frohlich_coupling": null, "hole_polaron_binding_meV": null, "hole_polaron_mass_m_e": null, "mean_longitudinal_polar_phonon_meV": null}, "structure": {"cell": {"a": 7.779, "b": 7.714, "c": 11.773}, "sites": [["Ag", "4c", 0, 0.0291, 0.25], ["H", "8e", 0.319, 0, 0], ["H", "16h", 0.1602, 0.2139, 0.6164], ["C", "8e", 0.1798, 0, 0], ["C", "16h", 0.0904, 0.1169, 0.5682], ["O", "8f", 0, 0.3329, 0.15], ["O", "8g", 0.1515, 0.5533, 0.25], ["Cl", "4c", 0, 0.4439, 0.25]], "relaxed_in": "r²SCAN+rVV10", "starting_structure": "a measured one from the Crystallography Open Database"}, "ground_state": {"method": "r²SCAN+rVV10", "program": "dft", "energy_above_hull_meV_per_atom": 669, "magnetic_order": "none"}, "notes_on_the_results": {"notes": ["A polar vibration is so soft that the coupling depends on small errors in the forces. The lowest polar one lies at 43 cm⁻¹, and its kinetic energy is 60% Ag, 18% C and 15% O. Adding (2.5 meV)² to the square of each vibration's energy changes the coupling by more than our limit of 8%.", "ε∞ is 3.10 and ε₀ is 5.40, and 1/ε∞ − 1/ε₀, as a mean over directions, is 0.134. The longitudinal polar modes that screen most lie between 6 and 138 meV. One mean stands for them only roughly. Of all this, only ε∞ counts as a value.", "Electrons, at Γ: the conductivity mass is 0.85, and α uses ⟨√m⟩² = 0.95. Summed over the polar modes, α is 4.12, and with a mean phonon of 19 meV the length √(ħ/2mω) is 14.4 Å. The polaron is bound by 84.5 meV, and its mass is 2.6. By direction and band, the masses run from about 0.45 to 1.8 or more, so one mass stands for them only roughly. None of these numbers for the electrons counts as a value, since they rest on that soft vibration.", "Holes, at the zone-boundary point k = (0.5, 0.5, 0): the conductivity mass is 2.2, and α uses ⟨√m⟩² = 3.1. Summed over the polar modes, α is 7.59, and with a mean phonon of 19 meV the length √(ħ/2mω) is 8.0 Å. The polaron is bound by 174 meV, and its mass is 230. With the band's anisotropy, the coupling is taken to add to the polaron's mass as α = 9.86 would in a round band. By direction and band, the masses run from about 0.94 to 9.5 or more, so one mass stands for them only roughly. The polaron's binding and mass are unsure, since so strongly coupled a carrier may well trap itself and hop, which a large polaron's model doesn't describe. At 0.57 Å⁻¹ from this edge the band is still within 0.04 eV of it, where even the heaviest fitted mass would put it 0.13 eV away. So the band is flatter along that way than the model takes it to be, or has another valley there, and these carriers' values are rough. None of these numbers for the holes counts as a value, since they rest on that soft vibration."]}, "run_times": {"this_property": ["r²SCAN+rVV10 finite-difference Γ-point phonons with their ground state (36 atoms, 36 k-points): 2.3 min on 16 vCPUs (AMD EPYC).", "r²SCAN DFPT permittivity and Born charges with their ground state (36 atoms, 36 k-points, further k-points of its own for the field's response): 18 s on 16 vCPUs (AMD EPYC).", "r²SCAN+rVV10 single point with band energies, 2 runs (36 atoms, 36 k-points): 12 s (bands at 56 k-points) and 13 s (bands at 91 k-points) on 16 vCPUs.", "Together these used 49 vCPU-minutes."]}}